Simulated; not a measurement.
{"formula": "HgCdPBr", "space_group": "Pmma", "property": "orbital make-up of the electronic states", "method": {"name": "r²SCAN+rVV10, with Löwdin's projections of the states", "program": "our DFT code", "known_error": "In our tests on 61 crystals, our DFT code and VASP agreed within 0.05 eV on a centre and 1 point on a share nine times in ten, but another choice of orbitals often changes a share by 10 to 60% of itself, and typically moves a centre by 0.1 eV, or by 0.3 for an early metal's d and 0.7 for a metal's p."}, "notes": ["Our DFT code projects the states on free atoms' orbitals, made orthogonal by Löwdin's method, and our own script averages over energy, so counts and shares are approximate.", "A shell's centre is the mean energy of the middle 80% of its filled states, over all its element's atoms, and its marks are the means around their 10% and 90% points. Its count includes its share of the bonds, so a formally empty shell has one too.", "In our tests against measurement (in arXiv:1505.05245 and arXiv:2007.11150), r²SCAN put the d states of Zn and Cd 1.6 to 3.2 eV too high.", "Energies are from the valence-band top, and states are counted down to −17 eV. A shell may have gaps between its marks, so its centre is a mean and needn't be a level. Weight in a distant band can pull a mark far out, and the centre too.", "The shares of the highest filled and the lowest empty state are means over any states that are degenerate with them. Those within 0.3 eV can differ, since a flatter band nearby can outweigh that state.", "These states are calculated without spin–orbit coupling, which would split Br 4p and Hg 5d.", "The remaining notes are on the crystal's structure and ground state.", "The gap in r²SCAN+rVV10 is typically 20 to 30% too narrow, by our tests."], "caution": "Some of these results are doubtful; see the notes after them.", "values": {"filled_shells": {"Hg 5d": {"electrons_per_atom": 9.9, "centre_eV": -6.2, "lower_mark_eV": -7.0, "upper_mark_eV": -5.6}, "Cd 4d": {"electrons_per_atom": 10.0, "centre_eV": -7.92, "lower_mark_eV": -8.1, "upper_mark_eV": -7.5}, "P 3p": {"electrons_per_atom": 4.4, "centre_eV": -1.81, "lower_mark_eV": null, "upper_mark_eV": -0.5}, "Br 4p": {"electrons_per_atom": 5.7, "centre_eV": -2.31, "lower_mark_eV": -4.1, "upper_mark_eV": -1.1}}, "shares_within_0.3_eV_of_the_valence_band_top_percent": {"P 3p": 77, "Br 4p": 9, "Hg 5d": 4, "Cd 4d": 4, "the rest": 6}, "shares_within_0.3_eV_of_the_conduction_band_bottom_percent": {"Br 4p": 6, "P 3p": 6, "Hg 5d": 4, "the rest": 85}, "shares_of_the_highest_filled_state_percent": {"P 3p": 78, "Br 4p": 10, "Hg 5d": 4, "Cd 4d": 4, "the rest": 4}, "shares_of_the_lowest_empty_state_percent": {"Br 4p": 4, "Hg 5d": 4, "P 3p": 2, "the rest": 89}}, "structure": {"cell": {"a": 10.649, "b": 4.551, "c": 9.537}, "sites": [["Hg", "2a", 0, 0, 0], ["Hg", "2e", 0.25, 0, 0.2608], ["Cd", "4j", 0.0684, 0.5, 0.7128], ["P", "4i", 0.0249, 0, 0.2518], ["Br", "2f", 0.25, 0.5, 0.5129], ["Br", "2f", 0.25, 0.5, 0.9313]], "relaxed_in": "r²SCAN+rVV10", "starting_structure": "a calculated one, made by putting other elements into a structure from the Materials Project or the Crystallography Open Database and relaxing it with the learned potential PET-OMat"}, "ground_state": {"method": "r²SCAN+rVV10", "program": "our DFT code", "energy_above_hull_meV_per_atom": 47, "magnetic_order": "none"}, "notes_on_the_results": {"notes": ["Part of P 3p lies far down, among the s bands, which pull its lower mark down to −5.8 eV, so that isn't given as a value.", "The rest of the states lies in shells that aren't named, such as most elements' outer s, or in no orbital, as between the atoms. At the conduction-band bottom it is so large that the named shells are a poor description. Most metals' empty p shells aren't projected on, so their neighbours' counts and shares take in part of that weight."]}, "run_times": {"this_property": ["Our DFT code, r²SCAN+rVV10 single point with density of states (16 atoms, 54 k-points, 432-point k-mesh for the density of states): 83 s on 16 vCPUs (Intel Xeon)."]}}